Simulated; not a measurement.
{"step": "Mo(N(CH3)2)(NH3)* → Mo(NH3)* + N(CH3)2*", "face": "β-Mo₂N(001)", "about": "Part of a network of reactions for the thermal atomic layer deposition of Mo2N on itself. The slab was cut from the crystal at rev-vdW-DF2's lattice (a = 4.244, c = 7.987 Å), and is 10.3 Å thick, with its lowest 67% of atoms held and Mo and N outermost. In rev-vdW-DF2 it had the lowest surface energy of 12 endings with the film's own formula, of 8 low-index faces that aren't polar, each in its smallest cell. In rev-vdW-DF2's tests of this slab with Cl, CO and an adatom, a finer k-mesh than the energies' moved an energy of adsorption by up to 0.03 eV (1.3%), a wider cell (where the site was the same) by 0.01 eV (0.4%), and more held layers by 0.01 eV (0.6%), where the percentages are of those energies' mean size. In rev-vdW-DF2 3.5% of the bulk crystal's phonon modes are imaginary, down to 125i cm⁻¹, so it may distort, though this slab didn't. By that functional's static energies this ending would take up more N wherever the film is stable, so a lone fragment here binds to a face that would probably be partly covered. Vibrations are taken on a rigid slab, so by the reduced mass the stretch of a bond to one of its N, other than H's, can be a quarter or more too low. The film is taken to be this form of the crystal, though it may grow in another, or be amorphous.", "method": "Plane-wave PAW DFT in our DFT code. rev-vdW-DF2 made the structures and vibrations, from starts that learned potentials proposed, and r²SCAN+rVV10, optB88-vdW and RPBE are single points on those structures. optB88-vdW is close kin to rev-vdW-DF2, so their agreement shows little, and RPBE has no dispersion, so it binds large fragments too weakly. A star marks what is adsorbed. Each fragment is alone in its cell on a clean face, where a film that grows is crowded and rough. Energies are electronic, with no zero-point energy unless they say so. The slab is Mo72N36, with its lowest 72 atoms held, in a cell of 1.08 nm² by 27.5 Å, with a dipole correction. Its k-mesh is 2×2 shifted for structures and 3×3 shifted for energies, which are extrapolated from a Gaussian smearing of 0.2 eV. Each energy had a search for lower electronic states. rev-vdW-DF2's also tested for a magnet, and the other methods have spin only where it found one. Wavenumbers are with the slab held still, so by the reduced mass the stretch of a bond to one of its atoms is too low, by up to about half where that atom is much the lighter. Reactants and products are each at their lowest found, and apart, from runs that aren't among those timed here. Atoms count as bonded within 1.22 times the sum of their covalent radii plus 0.1 Å, and hollows of different stacking aren't told apart.", "search": "The learned potential PET-MAD began 18 scans and 40 guesses with the bonds half made, and refined the lowest, which it also tried at 24 other places. Another learned potential climbed from 32 copies of the lowest tops. DFT tried 4 of the lowest paths, and a lower one may exist. Moves between sites and conformers are taken to be faster than the step. One calculator jumped between all these structures, which is the likely cause of any warning on its trajectory's energy.", "known_errors": ["Against 15 barriers of small molecules on Ru, Rh, Ir and NiAl, derived from measurements (three are those of functionals that match molecular beams, one of them RPBE), the mean absolute error was 0.41 eV (46% of the mean size) in rev-vdW-DF2, 0.50 (55%) in r²SCAN+rVV10, 0.35 (39%) in optB88-vdW and 0.16 (18%) in RPBE. On average rev-vdW-DF2 put the 7 from the gas 0.56 eV (77%) too low, the 5 splittings on the surface 0.29 eV (31%) too low and the 3 recombinations 0.28 eV (22%) too high. In rev-vdW-DF2, 29 differences between them of over 0.2 eV (0.87 on average) were 58% off, and 86% had the right sign. So rev-vdW-DF2 missed our pass mark (0.2 eV and 25%, with differences under 50% off and 85% right in sign). RPBE met it. Trends between faces are barely tested. No measured case had a halogen, a precursor or a large ligand, or was on Mo or a silicide.", "In all 26 whole reactions that were checked against tabulated enthalpies (of metal halides, carbonyls and RuO₄), all four methods put the way from the gaseous precursor to the film too far uphill, by a mean 1.6 to 1.9 eV a molecule (47% to 57% of the mean size). Their spread doesn't show this error, and how it's shared among the steps is unknown.", "A random 162 steps were searched again on PET-MAD alone, about three times as hard and from another seed. In rev-vdW-DF2 its top was over 0.1 eV lower (about 14% of a typical barrier) in 24, and that much higher in 11. Only 10 of the lower ones were converged saddles that lead to the products, and those were at most 0.5 eV lower.", "As a test of the program alone, VASP made r²SCAN+rVV10 single points on the same structures for 1099 steps of smaller fragments without spin. Its barriers differed from our DFT code's by a mean 0.004 eV (0.6% of their mean size), and by at most 0.03."], "outcome": "The top is a saddle that was converged on DFT's forces, with a negative curvature along its mode. DFT relaxations from its two sides gave the structures before and after it. Those could stop at 0.05 eV/Å, so either may be a shelf and no true minimum.", "top_above_the_reactants_eV": {"rev-vdW-DF2": 0.83, "r²SCAN+rVV10": 0.87, "optB88-vdW": 0.87, "RPBE": 0.88, "range": "0.05 eV, 6% of their mean size (0.04 eV without RPBE)"}, "reaction_energy_eV": {"rev-vdW-DF2": 0.47, "r²SCAN+rVV10": 0.53, "optB88-vdW": 0.52, "RPBE": 0.5, "range": "0.06 eV, 12% of their mean size (0.06 eV without RPBE)", "signs": "agree"}, "rates": {"about": "By transition-state theory, at kT/h over the highest in free energy of the top and the two sides, with no tunnelling, diffusion or count of equivalent paths. Where two fragments meet, a constant is per site, and is to be multiplied by both coverages. The adsorbate's atoms vibrate harmonically on a rigid slab, with imaginary modes and those under 50 cm⁻¹ raised to that, which understates the entropy of what is loosely bound.", "°C": [200, 300, 400], "forward": {"rev-vdW-DF2_zero_point_change_to_the_top_eV": -0.07, "rev-vdW-DF2_prefactor_over_the_top_at_300_°C_per_s": "6.8e+13", "log10_rate_constant_per_s": {"rev-vdW-DF2": [5.6, 7.1, 8.2], "r²SCAN+rVV10": [5.2, 6.7, 7.8], "optB88-vdW": [5.2, 6.8, 7.9], "RPBE": [5.1, 6.7, 7.8], "range": [0.5, 0.4, 0.4], "range_without_RPBE": [0.4, 0.4, 0.4]}}, "backward": {"rev-vdW-DF2_zero_point_change_to_the_top_eV": -0.04, "rev-vdW-DF2_prefactor_over_the_top_at_300_°C_per_s": "5.1e+12", "log10_rate_constant_per_s": {"rev-vdW-DF2": [9.3, 9.9, 10.4], "r²SCAN+rVV10": [9.5, 10.1, 10.5], "optB88-vdW": [9.5, 10.1, 10.5], "RPBE": [9.1, 9.8, 10.2], "range": [0.4, 0.3, 0.3], "range_without_RPBE": [0.2, 0.2, 0.1]}}}, "in_rev-vdW-DF2": {"apart": {"Mo(N(CH3)2)(NH3)*": "Mo to 4 Mo; N to 1 Mo", "Mo(NH3)*": "Mo to 5 Mo", "N(CH3)2*": "N to 2 Mo"}, "along_the_path": {"before": {"eV_against_the_top_on_the_structures_mesh": -0.81, "parting_Mo1–N6_Å": 2.16, "bonded": "Mo to 5 Mo and 1 N; N to 1 Mo"}, "top": {"eV_against_the_top_on_the_structures_mesh": 0.0, "parting_Mo1–N6_Å": 3.23, "bonded": "Mo to 5 Mo; N to 1 Mo"}, "after": {"eV_against_the_top_on_the_structures_mesh": -0.29, "parting_Mo1–N6_Å": 3.68, "bonded": "Mo to 5 Mo; N to 2 Mo"}}, "at_the_top": {"bonds_to_the_slab_Å": {"Mo1–Mo(s)": [2.46, 2.47, 2.6, 2.64, 3.19], "N6–Mo(s)": [2.1]}, "own_bonds_Å": {"C2–N6": 1.46, "N6–C7": 1.45, "Mo1–N11": 2.25}, "bader_charge_e": -0.28, "bader_charges_e": {"Mo1": 0.18, "C2": 0.32, "N6": -1.07, "C7": 0.34, "N11": -1.08}, "work_function_eV": {"clean": 4.15, "with_it": 2.83}, "d_band_centre_of_the_bonded_atoms_when_clean_eV": -0.33, "largest_move_of_a_slab_atom_Å": 0.17, "wavenumbers_cm-1": "84i 46 50 67 87 108 130 141 151 175 230 260 281 339 370 510 522 536 914 1017 1048 1087 1119 1147 1185 1346 1377 1397 1414 1429 1441 1574 1584 2732 2770 2810 2859 2875 3015 3316 3417 3434", "structure_Å": "Mo1 0.00 0.00 1.15; C2 -3.07 1.05 2.71; H3 -3.24 0.06 2.27; H4 -4.04 1.43 3.11; H5 -2.39 0.94 3.58; N6 -2.50 1.96 1.72; C7 -2.28 3.25 2.35; H8 -3.21 3.83 2.50; H9 -1.80 3.13 3.35; H10 -1.56 3.90 1.79; N11 0.39 -0.02 3.36; H12 1.41 -0.02 3.47; H13 0.03 -0.88 3.80; H14 0.01 0.78 3.86; Mo(s) -0.08 -0.06 -2.05; Mo(s) 1.44 1.45 -0.24; Mo(s) -1.59 -1.56 -0.27; Mo(s) -1.68 1.50 -0.15; Mo(s) 1.36 -1.53 -0.22"}}, "run_times": ["a search for a fragment's poses with the learned potential PET-MAD (122 atoms): 1,166 s on 16 vCPUs (AMD EPYC).", "a search for a step's saddles with the learned potential PET-MAD (122 atoms): 2,634 s on 16 vCPUs (Intel Xeon).", "rev-vdW-DF2 search for a saddle and its ends in our DFT code, with the learned potential PET-MAD choosing the steps, 2 runs (122 atoms): 1,643 to 2,171 s each on 16 vCPUs (Intel Xeon).", "rev-vdW-DF2 relaxation of a slab in our DFT code (108 atoms): 56 s on 16 vCPUs (AMD EPYC).", "rev-vdW-DF2 single point on a slab in our DFT code, with a search for lower electronic states, 3 runs (108 to 122 atoms): 31 to 1,487 s each on 16 vCPUs (AMD EPYC, Intel Xeon).", "r²SCAN+rVV10 single point on a slab in our DFT code, with a search for lower electronic states, 2 runs (108 to 122 atoms): 227 to 453 s each on 16 vCPUs (AMD EPYC).", "optB88-vdW single point on a slab in our DFT code, with a search for lower electronic states, 2 runs (108 to 122 atoms): 95 to 98 s each on 16 vCPUs (AMD EPYC, Intel Xeon).", "RPBE single point on a slab in our DFT code, with a search for lower electronic states, 2 runs (108 to 122 atoms): 82 to 122 s each on 16 vCPUs (AMD EPYC, Intel Xeon).", "searches for saddles and their ends with a learned potential, and not DFT (122 atoms): 33 s on one shared H100.", "rev-vdW-DF2 force constants of an adsorbate by finite differences in our DFT code, 3 runs (122 atoms): 500 to 1,126 s each on 16 vCPUs (AMD EPYC, Intel Xeon)."]}